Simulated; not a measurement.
{"formula": "La6Co2Ge", "space_group": "Immm", "property": "plasma frequency and Fermi velocity", "method": {"name": "r²SCAN", "program": "The DFT code and BoltzTraP2 26.3.1", "known_error": "In our tests on 28 metals, its plasma frequencies missed the measured ones by 13% in the median and were mostly too high, most of all in the magnets Fe and FeSn, at 1.7 and 2.6 times the measured."}, "notes": ["BoltzTraP2 interpolated the bands from 1331 irreducible k-points. The sums over the Fermi surface are at 300 K, without spin–orbit coupling. The plasma frequency is Drude's, unscreened. All electrons are taken to have one mean free path λ, which isn't calculated. Correlations that make electrons heavier are left out.", "The remaining notes are on the crystal's structure and ground state.", "r²SCAN puts the magnetic metals Cr, Fe and Co too low in energy beside many of their compounds, so one that has been made can seem unstable, most of all where that element is among its competing phases."], "values": {"plasma_frequency_eV": 1.77, "rms_fermi_velocity_1e5_m_per_s": 2.69, "resistivity_times_mean_free_path_1e-16_ohm_m2": 46.0, "lowest_plasma_frequency_eV": 1.75, "highest_plasma_frequency_eV": 1.8, "resistivity_times_mean_free_path_along_best_axis_1e-16_ohm_m2": 43.3, "resistivity_times_mean_free_path_along_worst_axis_1e-16_ohm_m2": 51.0}, "structure": {"cell": {"a": 9.193, "b": 10.341, "c": 10.563}, "sites": [["La", "8l", 0, 0.3022, 0.2211], ["La", "8m", 0.1873, 0, 0.1619], ["La", "8n", 0.3006, 0.3333, 0], ["Co", "4g", 0, 0.2311, 0], ["Co", "4i", 0, 0, 0.344], ["Ge", "2b", 0, 0.5, 0.5], ["Ge", "2d", 0.5, 0, 0.5]], "relaxed_in": "r²SCAN", "starting_structure": "a calculated one from the Alexandria database"}, "ground_state": {"method": "r²SCAN", "program": "dft", "energy_above_hull_meV_per_atom": 76, "magnetic_order": "none"}, "notes_on_the_results": {"notes": ["The plasma frequency is 1.80 eV along c, 1.75 along b and 1.75 along a, with a root mean square of 1.77. On their own k-mesh, these sums have 0.46 states per eV and atom at the Fermi level.", "The resistivity times λ is 43.3 × 10⁻¹⁶ Ω m² along c, 44.5 along b and 51.0 along a, with a harmonic mean of 46.0."]}, "run_times": {"this_property": ["r²SCAN single point with band energies, 10 runs (18 atoms, 96 k-points): from 23 s (bands at 38 k-points) to 2.1 min (bands at 665 k-points) on 16 vCPUs (AMD EPYC), summing to 12 min.", "BoltzTraP2, band interpolation and Boltzmann transport, 5 runs (18 atoms, 9 bands): from 4 s (38 irreducible k-points) to 13 s (1,331 irreducible k-points) on 4 vCPUs (AMD EPYC), summing to 31 s.", "Together these used 3.4 vCPU-hours."]}}